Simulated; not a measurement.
{"formula": "LaCoRuSi2", "space_group": "I-4m2", "property": "electric field gradients and quadrupole couplings", "method": {"name": "r²SCAN", "program": "dft", "known_error": "In our tests on 74 crystals, 83 quadrupole couplings of various elements lay typically 10% from the measured ones, and within 25% four times in five, though small ones can be far off."}, "notes": ["The gradients are for atoms at rest. Vzz is the tensor's principal value of largest size. A coupling is the size of eQVzz/h, for the isotope's tabulated quadrupole moment Q (Stone, IAEA, INDC(NDS)-0833, 2021).", "The remaining notes are on the crystal's structure and ground state.", "r²SCAN puts the magnetic metals Cr, Fe and Co too low in energy beside many of their compounds, so one that has been made can seem unstable, most of all where that element is among its competing phases."], "caution": "Some of these results are doubtful; see the notes after them.", "values": {"sites": {"La": {"Vzz_1e21_V_per_m2": -11.7, "asymmetry": 0.0, "isotope": "139La", "quadrupole_coupling_size_MHz": 58.4, "highest_NQR_line_MHz": 12.5}, "Co": {"Vzz_1e21_V_per_m2": -2.16, "asymmetry": 0.0, "Vzz_axis": "along c", "isotope": "59Co", "quadrupole_coupling_size_MHz": 21.9, "highest_NQR_line_MHz": 4.69}, "Ru": {"Vzz_1e21_V_per_m2": 0.44, "asymmetry": 0.0, "isotope": "101Ru", "quadrupole_coupling_size_MHz": 4.89, "highest_NQR_line_MHz": 1.47}, "Si": {"Vzz_1e21_V_per_m2": 3.03, "asymmetry": 0.67}}}, "structure": {"cell": {"a": 4.083, "c": 10.191}, "sites": [["La", "2a", 0, 0, 0], ["Co", "2c", 0, 0.5, 0.25], ["Ru", "2d", 0, 0.5, 0.75], ["Si", "4e", 0, 0, 0.3607]], "relaxed_in": "r²SCAN", "starting_structure": "a calculated one from the Open Quantum Materials Database"}, "ground_state": {"method": "r²SCAN", "program": "dft", "energy_above_hull_meV_per_atom": 13, "magnetic_order": "none"}, "notes_on_the_results": {"notes": ["By Löwdin's projections, Co's d orbitals hold 7.98 electrons, and dxy + dx²−y² − (dxz + dyz)/2 − dz² is −0.19, with z along the axis of Vzz. These counts move charge from anions to cations, so they compare only between sites with like neighbours, and to about 0.03 electron. A positive imbalance makes Vzz more positive, but uneven p orbitals, which aren't counted, often outweigh it.", "At La, Ru and Si, a coarser mesh of k-points may change the gradient by up to a quarter, or by 0.04 × 10²¹ V/m² where it is small."]}, "run_times": {"this_property": ["r²SCAN single point with electric field gradients, 2 runs (5 atoms): 26 s (2,304 k-points) and 46 s (4,608 k-points) on 4 vCPUs (AMD EPYC).", "r²SCAN single point (5 atoms, 1,125 k-points): 17 s on 4 vCPUs (AMD EPYC).", "Together these used 5.9 vCPU-minutes."]}}